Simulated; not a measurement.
{"formula": "Zr2Pt4Al3", "space_group": "Cmce", "property": "Bader charges", "method": {"name": "r²SCAN, with Bader's analysis of the density", "program": "our DFT code", "known_error": "In our tests on over 100 crystals, our DFT code's and VASP's mean charges of an element differed by 0.01 e in the median, and by about 0.3 e at most, in perchlorates, where our DFT code's match a calculation with all the electrons."}, "notes": ["Sites are numbered by element in the order of the structure's list, and are given only where an element's atoms differ by 0.05 e or more.", "A Bader charge is not an oxidation state: in a salt it's usually smaller, and in an alloy it also counts how the atoms share the space.", "Our own script averages the atoms' charges, and gives any maximum of the density on a bond between two like atoms of a non-metal or metalloid to those atoms.", "Electrons between the atoms, as in an electride, count as an atom's unless the density has a maximum there.", "The values leave out spin–orbit coupling."], "structure": {"cell": {"a": 5.412, "b": 14.763, "c": 7.481}, "sites": [["Zr", "8f", 0, 0.1024, 0.4071], ["Pt", "8e", 0.25, 0.4414, 0.25], ["Pt", "8f", 0, 0.1806, 0.0263], ["Al", "4a", 0, 0, 0], ["Al", "8e", 0.25, 0.2688, 0.25]], "relaxed_in": "r²SCAN", "starting_structure": "a calculated one from the Alexandria database"}, "values": {"mean_charges_e": {"Zr": 1.8, "Pt": -2.4, "Al": 2.01}, "charges_of_unlike_sites_e": {"Pt1": -2.04, "Pt2": -2.77, "Al1": 2.1, "Al2": 1.96}, "mean_basin_volumes_Å3": {"Zr": 13.9, "Pt": 26.2, "Al": 5.7}}, "ground_state": {"method": "r²SCAN", "program": "our DFT code", "energy_above_hull_meV_per_atom": 57, "magnetic_order": "none"}, "run_times": {"this_property": ["Our DFT code, r²SCAN single point with Bader charges (18 atoms, 320 k-points): 27 s on 16 vCPUs (AMD EPYC)."]}}